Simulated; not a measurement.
{"formula": "Ba2SrPd2", "space_group": "Immm", "property": "plasma frequency and Fermi velocity", "method": {"name": "r²SCAN", "program": "The DFT code and BoltzTraP2 26.3.1", "known_error": "In our tests on 28 metals, its plasma frequencies missed the measured ones by 13% in the median and were mostly too high, most of all in the magnets Fe and FeSn, at 1.7 and 2.6 times the measured."}, "notes": ["BoltzTraP2 interpolated the bands from 537 irreducible k-points. The sums over the Fermi surface are at 300 K, without spin–orbit coupling. The plasma frequency is Drude's, unscreened. All electrons are taken to have one mean free path λ, which isn't calculated. Correlations that make electrons heavier are left out."], "structure": {"cell": {"a": 4.342, "b": 7.386, "c": 11.045}, "sites": [["Ba", "4i", 0, 0, 0.3192], ["Sr", "2b", 0, 0.5, 0.5], ["Pd", "4g", 0, 0.31, 0]], "relaxed_in": "r²SCAN", "starting_structure": "a calculated one from the Alexandria database"}, "values": {"plasma_frequency_eV": 2.54, "rms_fermi_velocity_1e5_m_per_s": 4.13, "resistivity_times_mean_free_path_1e-16_ohm_m2": 34.1, "lowest_plasma_frequency_eV": 2.16, "highest_plasma_frequency_eV": 3.04, "resistivity_times_mean_free_path_along_best_axis_1e-16_ohm_m2": 24.3, "resistivity_times_mean_free_path_along_worst_axis_1e-16_ohm_m2": 46.5}, "ground_state": {"method": "r²SCAN", "program": "dft", "energy_above_hull_meV_per_atom": 60, "magnetic_order": "none"}, "notes_on_the_results": {"notes": ["The plasma frequency is 3.04 eV along b, 2.34 along a and 2.16 along c, with a root mean square of 2.54. On their own k-mesh, these sums have 0.51 states per eV and atom at the Fermi level.", "The resistivity times λ is 24.3 × 10⁻¹⁶ Ω m² along b, 39.5 along a and 46.5 along c, with a harmonic mean of 34.1."]}, "run_times": {"this_property": ["r²SCAN single point with band energies, 2 runs (5 atoms, 288 k-points): 22 s (bands at 98 k-points) and 30 s (bands at 200 k-points) on 4 vCPUs (Intel Xeon).", "r²SCAN single point with band energies, 3 runs (5 atoms, 288 k-points): from 7 s to 12 s (both of those: bands at 320 k-points) on 16 vCPUs, summing to 26 s.", "BoltzTraP2, band interpolation and Boltzmann transport, 3 runs (5 atoms, 4 bands): from 4 s (98 irreducible k-points) to 4 s (537 irreducible k-points) on 4 vCPUs (AMD EPYC), summing to 12 s.", "Together these used 11 vCPU-minutes."]}}